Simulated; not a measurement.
{"formula": "CsZn2(BO3)F2", "space_group": "R32", "property": "orbital make-up of the electronic states", "method": {"name": "r²SCAN, with Löwdin's projections of the states", "program": "our DFT code", "known_error": "In our tests on 61 crystals, our DFT code and VASP agreed within 0.05 eV on a centre and 1 point on a share nine times in ten, but another choice of orbitals often changes a share by 10 to 60% of itself, and typically moves a centre by 0.1 eV, or by 0.3 for an early metal's d and 0.7 for a metal's p."}, "notes": ["Our DFT code projects the states on free atoms' orbitals, made orthogonal by Löwdin's method, and our own script averages over energy, so counts and shares are approximate.", "A shell's centre is the mean energy of the middle 80% of its filled states, over all its element's atoms, and its marks are the means around their 10% and 90% points. Its count includes its share of the bonds, so a formally empty shell has one too.", "What a shell has below the lowest energy that is counted, as in the 2s bands of N, O and F, is left out, so its count can be short.", "In our tests against measurement (in arXiv:1505.05245 and arXiv:2007.11150), r²SCAN put the d states of Zn and Cd 1.6 to 3.2 eV too high.", "Energies are from the valence-band top, and states are counted down to −12 eV, or −17 for Cs 5p and Zn 3d. A shell may have gaps between its marks, so its centre is a mean and needn't be a level. Weight in a distant band can pull a mark far out, and the centre too.", "The shares of the highest filled and the lowest empty state are means over any states that are degenerate with them. Those within 0.3 eV can differ, since a flatter band nearby can outweigh that state.", "The empty d shell of Cs isn't projected on, so the other atoms' shares take in part of that weight.", "These states are calculated without spin–orbit coupling, which would split Cs 5p.", "The remaining notes are on the crystal's structure and ground state.", "The gap in r²SCAN is typically 20 to 30% too narrow, by our tests."], "caution": "Some of these results are doubtful; see the notes after them.", "structure": {"cell": {"a": 4.964, "c": 22.202}, "sites": [["Cs", "3a", 0, 0, 0], ["Zn", "6c", 0, 0, 0.199], ["B", "3b", 0, 0, 0.5], ["O", "9e", 0.2765, 0, 0.5], ["F", "6c", 0, 0, 0.2834]], "relaxed_in": "r²SCAN", "starting_structure": "a calculated one from the Open Quantum Materials Database"}, "values": {"filled_shells": {"Cs 5p": {"electrons_per_atom": 6.0, "centre_eV": -5.79, "lower_mark_eV": -6.0, "upper_mark_eV": -5.1}, "Zn 3d": {"electrons_per_atom": 9.9, "centre_eV": -3.8, "lower_mark_eV": -5.2, "upper_mark_eV": -1.4}, "B 2p": {"electrons_per_atom": 1.0, "centre_eV": -4.58, "lower_mark_eV": -6.3, "upper_mark_eV": -2.0}, "O 2p": {"electrons_per_atom": 5.2, "centre_eV": -3.19, "lower_mark_eV": -6.6, "upper_mark_eV": -0.6}, "F 2p": {"electrons_per_atom": 5.8, "centre_eV": -2.05, "lower_mark_eV": -4.4, "upper_mark_eV": -1.0}}, "shares_within_0.3_eV_of_the_valence_band_top_percent": {"O 2p": 72, "Zn 3d": 19, "F 2p": 6, "the rest": 2}, "shares_within_0.3_eV_of_the_conduction_band_bottom_percent": {"F 2p": 3, "O 2p": 2, "the rest": 95}, "shares_of_the_highest_filled_state_percent": {"O 2p": 75, "Zn 3d": 19, "F 2p": 5, "the rest": 1}, "shares_of_the_lowest_empty_state_percent": {"F 2p": 2, "O 2p": 1, "the rest": 97}}, "ground_state": {"method": "r²SCAN", "program": "our DFT code", "energy_above_hull_meV_per_atom": 14, "magnetic_order": "none"}, "notes_on_the_results": {"notes": ["The highest energy at which Cs 5p holds most of the states is −5.62 eV, and the next band begins 0.40 eV above that.", "The rest of the states lies in shells that aren't named, such as most elements' outer s, or in no orbital, as between the atoms. At the conduction-band bottom it is so large that the named shells are a poor description. Most metals' empty p shells aren't projected on, so their neighbours' counts and shares take in part of that weight."]}, "run_times": {"this_property": ["Our DFT code, r²SCAN single point with density of states (9 atoms, 6×6×6 k-mesh, 13×13×13 k-mesh for the density of states): 30 s on 16 vCPUs (Intel Xeon)."]}}